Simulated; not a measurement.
{"formula": "TiMn3Ga2C2", "space_group": "P3m1", "property": "plasma frequency and Fermi velocity", "method": {"name": "r²SCAN", "program": "The DFT code and BoltzTraP2 26.3.1", "known_error": "In our tests on 28 metals, its plasma frequencies missed the measured ones by 13% in the median and were mostly too high, most of all in the magnets Fe and FeSn, at 1.7 and 2.6 times the measured."}, "notes": ["BoltzTraP2 interpolated the bands from 231 irreducible k-points. The sums over the Fermi surface are at 300 K, without spin–orbit coupling. The plasma frequency is Drude's, unscreened. All electrons are taken to have one mean free path λ, which isn't calculated. Correlations that make electrons heavier are left out.", "These are the figures of the magnetic order that is given, and can change much with that order.", "The remaining notes are on the crystal's structure and ground state.", "r²SCAN can give a metal moments that are too large, or that the real one lacks, and can choose the wrong order."], "structure": {"cell": {"a": 2.932, "c": 12.696}, "sites": [["Ti", "1a", 0, 0, 0], ["Mn", "1a", 0, 0, 0.3339], ["Mn", "1b", "1/3", "2/3", 0.4995], ["Mn", "1b", "1/3", "2/3", 0.8242], ["Ga", "1a", 0, 0, 0.6619], ["Ga", "1b", "1/3", "2/3", 0.1713], ["C", "1c", "2/3", "1/3", 0.4167], ["C", "1c", "2/3", "1/3", 0.8998]], "relaxed_in": "r²SCAN", "starting_structure": "a calculated one from the Open Quantum Materials Database"}, "values": {"plasma_frequency_eV": 2.45, "rms_fermi_velocity_1e5_m_per_s": 2.84, "resistivity_times_mean_free_path_1e-16_ohm_m2": 25.4, "lowest_plasma_frequency_eV": 1.45, "highest_plasma_frequency_eV": 2.82, "resistivity_times_mean_free_path_along_best_axis_1e-16_ohm_m2": 20.2, "resistivity_times_mean_free_path_along_worst_axis_1e-16_ohm_m2": 53.3, "spin_polarisation_of_current_percent": -13}, "ground_state": {"method": "r²SCAN", "program": "dft", "energy_above_hull_meV_per_atom": 78, "magnetic_order": "ferrimagnetic"}, "notes_on_the_results": {"notes": ["The plasma frequency is 2.82 eV in the ab plane and 1.45 along c, with a root mean square of 2.45.", "The resistivity times λ is 20.2 × 10⁻¹⁶ Ω m² in the ab plane and 53.3 along c, with a harmonic mean of 25.4.", "The mean plasma frequency is 1.61 eV for the majority spin and 1.84 eV for the minority spin, which add in squares. In these sums the two spins have 0.13 and 0.20 states per eV and atom, with root-mean-square velocities of 2.98 and 2.74 × 10⁵ m/s. With one relaxation time, the current's spin polarisation is 13%, in favour of the minority spin."]}, "run_times": {"this_property": ["r²SCAN single point with band energies, 3 runs (8 atoms, 1,156 k-points, spin-polarised): from 16 s (bands at 101 k-points) to 24 s (bands at 320 k-points) on 16 vCPUs (AMD EPYC), summing to 58 s.", "BoltzTraP2, band interpolation and Boltzmann transport, 2 runs (8 atoms, 9 bands): 7 s (231 irreducible k-points) and 10 s (101 irreducible k-points) on 4 vCPUs (Intel Xeon).", "Together these used 17 vCPU-minutes."]}}